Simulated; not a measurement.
{"formula": "V2O5", "space_group": "Fdd2", "property": "lattice thermal conductivity", "of": {"temperature_K": 300}, "method": {"name": "the phonons' Boltzmann equation by relaxation times, with three-phonon and isotope scattering, and wave-like tunnelling between branches, on forces from r²SCAN", "program": "The DFT code and phono3py 4.13, with our own scripts for the force constants", "known_error": "In our tests near 300 K, some in PBEsol, crystals that were too anharmonic for this method or had imaginary modes came out at 0.3 to 4 times the measured value."}, "notes": ["An element's sites are numbered in the order in which the structure lists them.", "Wavevectors q are in the reciprocal axes of the conventional cell.", "The remaining notes are on the crystal's structure and ground state.", "In our tests on thirteen oxides of pentavalent V, the gap in r²SCAN was from 13% narrower than the measured one to 30% wider, and more often wider."], "caution": "Some of these results are doubtful; see the notes after them.", "structure": {"cell": {"a": 10.146, "b": 19.975, "c": 5.525}, "sites": [["V", "16b", 0.0423, 0.0802, 0], ["O", "8a", 0, 0, 0.1127], ["O", "16b", 0.1018, 0.372, 0.4539], ["O", "16b", 0.1345, 0.3213, 0.0006]], "relaxed_in": "r²SCAN", "starting_structure": "a calculated one from the Alexandria database"}, "values": {"conductivity_W_per_m_K": null}, "ground_state": {"method": "r²SCAN", "program": "dft", "energy_above_hull_meV_per_atom": 52, "magnetic_order": "none"}, "notes_on_the_results": {"notes": ["The conductivity isn't settled, since the fitted force constants give imaginary phonons, among them one of 15i cm⁻¹ at q = (0, 0, 2/3) (in the Brillouin zone of Fdd2), moving the atoms mostly along b, with 50% of its kinetic energy on O (19% on O3 and 17% on O2) and 50% on V, so the crystal may be unstable at 0 K in this method, though the error from the fit or the k-points can be as large in a soft mode.", "With the imaginary modes simply left out, phono3py gives 2.0 W/(m K) at 300 K, as a mean over directions, with principal values from 1.4 to 2.5. That is by relaxation times and tunnelling, and without four-phonon scattering. It may be far off, and counts as no value. In our test in DFT, five real crystals with modes of up to 110i cm⁻¹ came out at 0.3 to 1.9 times their measured conductivities.", "Its harmonic spectrum, by frozen waves, leaves it unsettled whether any mode is imaginary. The lowest came out at 8i cm⁻¹ at the zone-boundary point q = (0, 1, 0).", "The remaining notes are on the crystal's structure and ground state.", "The crystal lies 52 meV per atom above another structure of this formula, one from our own calculations in space group P4/n.", "Another structure of this formula, a measured one (COD 2020756) in space group Pmmn, lies 40 meV per atom below the crystal."]}, "run_times": {"this_property": ["Drawing of randomly displaced supercells: 2 s on 4 vCPUs (AMD EPYC).", "r²SCAN single point, 92 runs: from 8 s (42 atoms, 2×2×2 k-mesh) to 20 s (70 atoms, 2×2×2 k-mesh) on 16 vCPUs (AMD EPYC), summing to 19 min.", "r²SCAN single point, 12 runs: from 17 s (42 atoms, 3 k-points) to 33 s (70 atoms, 2 k-points) on 4 vCPUs (AMD EPYC), summing to 5.5 min.", "r²SCAN DFPT permittivity and Born charges with their ground state (14 atoms, 48 k-points, further k-points of its own for the field's response): 10 s on 16 vCPUs (AMD EPYC).", "phono3py, harmonic phonons, after a fit of force constants to given forces (14 atoms, 540 q-points): 91 s on 16 vCPUs (AMD EPYC).", "phono3py, phonon Boltzmann transport by relaxation times with three-phonon scattering, after a fit of force constants to given forces (14 atoms, 540 q-points): 3.4 min on 16 vCPUs (AMD EPYC).", "Together these used 6.7 vCPU-hours."]}}